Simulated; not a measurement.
{"formula": "Li2SrNb2O7", "space_group": "I4/mmm", "property": "lattice thermal conductivity", "of": {"temperature_K": 300}, "method": {"name": "harmonic phonons by finite displacements in r²SCAN", "program": "Our DFT code for the forces and phonopy 4.13 for the interpolation, with our own scripts for the force constants and sums", "known_error": "In our tests of r²SCAN, 11 of 136 crystals with a measured structure had an imaginary mode, and in 7 crystals whose lowest mode was at 20i to 73i cm⁻¹, VASP's lay within 9 cm⁻¹ of it."}, "notes": ["Wavevectors q are in the reciprocal axes of the conventional cell.", "The remaining notes are on the crystal's structure and ground state.", "A measured crystal that otherwise matches it is reported with a distortion to a lower symmetry, which the calculated one lacks.", "The gap in r²SCAN is typically 20 to 30% too narrow, by our tests."], "structure": {"cell": {"a": 3.959, "c": 18.013}, "sites": [["Li", "4d", 0, 0.5, 0.25], ["Sr", "2a", 0, 0, 0], ["Nb", "4e", 0, 0, 0.3837], ["O", "2b", 0, 0, 0.5], ["O", "4e", 0, 0, 0.2801], ["O", "8g", 0, 0.5, 0.1058]], "relaxed_in": "r²SCAN", "starting_structure": "a calculated one from the Materials Project"}, "values": {"conductivity_W_per_m_K": null}, "ground_state": {"method": "r²SCAN", "program": "our DFT code", "energy_above_hull_meV_per_atom": 11, "magnetic_order": "none"}, "notes_on_the_results": {"notes": ["No conductivity was calculated, since the Boltzmann equation needs every phonon to be real.", "There are imaginary modes at 4 of the 4 wavevectors that were calculated. The lowest calculated mode is 106i cm⁻¹ at q = (1/2, 1/2, 0). It has 82% of its kinetic energy on O and 14% on Li. O moves furthest. So the crystal would distort at 0 K, unless zero-point motion prevents it. Heat can make such a structure stable, which harmonic phonons can't show."]}, "run_times": {"this_property": ["Our DFT code, r²SCAN single point (12 atoms, 200 k-points): 12 s on 4 vCPUs (AMD EPYC).", "Our DFT code, r²SCAN single point, 37 runs: from 7 s (12 atoms, 200 k-points) to 26 s (24 atoms, 100 k-points) on 16 vCPUs, summing to 9.2 min.", "Our DFT code, r²SCAN DFPT permittivity and Born charges with their ground state (12 atoms, 100 k-points, further k-points of its own for the field's response): 13 s on 16 vCPUs (AMD EPYC).", "phonopy, phonon spectrum and thermal properties from given force constants (12 atoms): 4 s on 4 vCPUs (AMD EPYC).", "phonopy, phonon density of states from given force constants (12 atoms): 3 s on 4 vCPUs (AMD EPYC).", "Together these used 2.5 vCPU-hours."]}}